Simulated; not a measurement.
{"series": "Adatoms on Co(0001) with a quarter monolayer of Cl", "what_changes": "the adatom", "about": "These values are gathered from the members' own records, and the series may have further members that aren't given here. A pair of members is compared in the methods that have both. The methods disagree on it if two put it in opposite orders, each by more than any stated margin, and it's otherwise too close to tell if one is within that margin. Signs are counted likewise. A percentage is null where the mean size is within the margin. Agreement between methods doesn't show that they're right.", "quantities": [{"quantity": "adsorption energy, in eV", "methods_and_checks": ["Plane-wave PAW in the DFT code. Sites and paths were searched on a learned potential that was corrected to each member's first method, and were converged in every semilocal one, while any hybrid's values are single points. An adsorption energy is from the clean slab and the free atom, and is negative where the atom binds. Against 26 measured adsorption energies of metal atoms, nearly all on metals, r²SCAN+rVV10's median error is 26% (0.53 eV; always guessing the measured median gives 15%), and it binds too strongly in 21. That misses our mark of 10%."], "members": [{"member": "Co", "note": "Its own record lists a doubt, and the adatom is only metastable on the surface. A rearranged structure has an adsorption energy of -3.58 eV in RPBE.", "RPBE": -3.406, "r²SCAN+rVV10": -3.83}, {"member": "Cu", "note": "Its own record lists a doubt, and the adatom is only metastable on the surface. A rearranged structure has an adsorption energy of -2.38 eV in RPBE.", "RPBE": -2.233, "r²SCAN+rVV10": -3.015}, {"member": "Ru", "note": "Its own record lists a doubt, and the adatom is only metastable on the surface.", "RPBE": -4.309, "r²SCAN+rVV10": -4.794}], "agreement": {"margin": 0.02, "r²SCAN+rVV10 against RPBE": {"on_each_member's_sign": {"agree": 3, "disagree": 0}, "on_each_pair's_order": {"agree": 3, "disagree": 0}, "mean_difference": -0.564, "mean_absolute_difference_as_percent_of_the_mean_size": 17.0, "mean_absolute_difference_in_changes_between_members_as_percent_of_their_mean_size": 17.2}}}]}